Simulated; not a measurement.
{"formula": "La2CuP2O", "space_group": "C2/m", "property": "refractive index and optical absorption", "method": {"name": "r²SCAN by independent particles, moved to HSE06's gap, without excitons, local fields, phonons or spin–orbit coupling", "program": "dft", "known_error": "In our tests on 54 crystals with direct gaps over 1.2 eV, it missed the refractive index measured below the gap by 3% on average, while Abbe numbers were about a quarter too high, and absorption near the edge was often only half the measured."}, "notes": ["The onsets share the error of HSE06's gap. In our tests on 80 compounds of Cu or Ag, HSE06 missed the measured gap by 0.35 eV on average, and was usually too narrow.", "Coordinates of k are in the reciprocal axes of the conventional cell.", "The remaining notes are on the crystal's structure and ground state.", "r²SCAN puts Cu's and Ag's filled d levels too high, so such a compound's gap is typically 0.6 to 1.1 eV too narrow, and can close."], "caution": "Some of these results are doubtful; see the notes after them.", "values": {"refractive_index_at_long_wavelengths": 3.58, "electronic_permittivity": 13.0, "refractive_index_at_589_nm": 3.31, "refractive_index_at_589_nm_by_polarisation": {"along b": 3.15, "perpendicular to the bc plane": 3.07, "along c": 3.7}, "birefringence_at_long_wavelengths": 0.753, "birefringence_at_589_nm": 0.622, "abbe_number": null, "onset_of_direct_absorption_at_1_per_μm_eV": 0.5, "onset_above_band_gap_eV": 0.19, "onset_of_direct_absorption_at_10_per_μm_eV": 1.68, "direct_absorption_at_589_nm_per_μm": 18, "efficiency_of_an_ideal_solar_cell_0.5_μm_thick_by_direct_absorption_percent": 5.3}, "structure": {"cell": {"a": 15.122, "b": 4.153, "c": 10.043, "beta": 129.88}, "sites": [["La", "4i", 0.1287, 0, 0.4516], ["La", "4i", 0.173, 0, 0.1131], ["Cu", "4i", 0.4056, 0, 0.1897], ["P", "4i", 0.1437, 0, 0.7737], ["P", "4i", 0.4651, 0, 0.8632], ["O", "4i", 0.2776, 0, 0.424]], "relaxed_in": "r²SCAN", "starting_structure": "a guess, made by putting other elements into another crystal's structure, and relaxing or resizing it with learned potentials"}, "ground_state": {"method": "r²SCAN", "program": "dft", "energy_above_hull_meV_per_atom": 0, "magnetic_order": "none"}, "notes_on_the_results": {"notes": ["Every transition is moved up by 0.28 eV, which makes the least direct gap 0.47 eV, as in HSE06. The band gap in HSE06 is 0.31 eV, and without phonons nothing is absorbed between the two.", "The transition across r²SCAN's least direct gap, at a point near k = (0.28, 0, −0.38), is weak: its Kane energy 2|p|²/m is 0.09 eV, as a mean over polarisations. The first transition at that point whose mean Kane energy is 1 eV or more lies 0.41 eV higher.", "Some polarisation reaches 1 per μm at 0.47 eV, and at 1.58 eV all of them do, a spread of 1.11 eV. The first polarisation lies along b and the last nearly perpendicular to the ab plane, 90° apart.", "Up to 7 eV, the mean ε₂, smoothed, has peaks of 5.5 at 1.1 eV, 6.8 at 1.9 eV, 12 at 3.6 eV and 8.1 at 6.3 eV.", "Light of 589 nm lies above the direct gap, so the index there is the real part of a complex one, which we haven't tested and which can change fast with the wavelength. The mean index rises by 0.0165 from 656 to 486 nm, for an Abbe number of 139.6, which doesn't count, since the crystal absorbs at or near those wavelengths.", "The mean indices, the absorption, its onsets and the efficiency are from n and k averaged over the three principal polarisations, whose permittivities are the eigenvalues of the complex tensor. The electronic permittivity is the mean of those eigenvalues in the static limit, and so needn't be the mean index squared. At 589 nm the three polarisations have indices of 3.09, 3.15 and 3.68, and coefficients 4πk/λ of 19, 28 and 7.3 per μm. The principal polarisations aren't all linear here, so their indices differ from those of linear ones, which give the birefringence. The onsets that are given for single polarisations are for linear ones, which needn't be these. Where the polarisations differ much, a real film or powder can be far from their mean, depending on its grains' size and orientation.", "Sunlight (AM1.5G) offers 68.8 mA/cm² above the band gap of 0.31 eV, of which a film 500 nm thick on a mirror, with no reflection at its front, absorbs 64.3 by direct transitions. With only the radiative loss of a perfect absorber with that gap, a film's efficiency would be 5.3%. That is as uncertain as the absorption near the edge.", "The shift exceeds the gap that it corrects, so the strength of the absorption near the edge is uncertain. Local fields, which are strong in a molecule or a molecular ion, would lower the index most along its bonds, and can halve the birefringence. r²SCAN misplaces the f levels of La, so the transitions from or to them are unreliable."]}, "run_times": {"this_property": ["HSE06 single point with band energies, 3 runs (12 atoms, 81 k-points): from 41 s (bands at 10 k-points) to 49 s (bands at 9 k-points) on 16 vCPUs (AMD EPYC), summing to 2.3 min.", "HSE06 single point (12 atoms, 81 k-points): 2.3 min on 16 vCPUs (AMD EPYC).", "r²SCAN single point with independent-particle optics, 2 runs (12 atoms, 135 k-points): 35 s (1 k-point for the optics, 64 empty bands) and 22 min (95 empty bands) on 4 vCPUs (AMD EPYC).", "Together these used 2.7 vCPU-hours."]}}